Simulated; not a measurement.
{"series": "Wet etching of Ti(OH)₃–NH₂, with 3 further water molecules", "what_changes": "the etchant", "about": "These values are gathered from the members' own records, and the series may have further members that aren't given here. A pair of members is compared in the methods that have both. The methods disagree on it if two put it in opposite orders, each by more than any stated margin, and it's otherwise too close to tell if one is within that margin. Signs are counted likewise. A percentage is null where the mean size is within the margin. Agreement between methods doesn't show that they're right.", "quantities": [{"quantity": "the free-energy barrier at 25 °C, in kJ/mol, as the largest rise from the separate reactants, their complex or an intermediate", "methods_and_checks": ["Each cluster is a free molecule, whose name gives the bond that breaks after a dash, or as atoms 1 and 2 of its SMILES, and one step's rate isn't a film's etch rate. The functionals' values are def2-TZVPD single points by PySCF 2.15.1, in SMD water unless another continuum is named, on B3LYP-D4's structures, which a learned potential proposed, and with B3LYP-D4's vibrations. Any CCSD(T) is Psi4 1.11's DLPNO, with MP2's correction to the basis limit and ωB97M-V's solvation. The separate reactants are the cluster alone, and the etchant with its waters, each at 1 mol/L but for water, which is pure. Every method's barrier is along the path whose top is the lowest found by ωB97M-V, though it may start from a minimum beside that path, and every method's highest free energy is on that same path, which needn't be the lowest by the other methods. These calculations missed their check against measurements. ωB97M-V's barriers are 13 kJ/mol (17%) off on average for molecules in water, and order 49 of 53 clearly different pairs rightly, but its differences are about as far off as the measured ones are large. Against films' etch rates it's 27 kJ/mol (30%) off for Si, Ge and their compounds, and 44 (54%) too low for metals' oxides. It orders only 24 of 35 clear pairs of films rightly, and wrongly makes nitride faster than silica in dilute HF, and Ge slower than Si in H₂O₂.", "A metal starts with at most four neighbours here, fewer than it has in many solids, and so may react far more easily than its film. Its levels include its uptake of water, which is taken to be fast, so they aren't like for like with a nonmetal's. It can take up only the case's own few waters, which it shares with any second metal, so it may still have too few.", {"for": ["HF with H₃O⁺", "HCl"], "about": "The etchant's parts start together, and the cost of bringing them together from a dilute bath is left out."}], "members": [{"member": "HF", "note": "Binding first. The cluster's form has NH₃(Ti) and O(Ti) in place of the named form's NH₂(Ti) and OH(Ti), since none was found that is clearly lower by ωB97M-V.", "ωB97M-V": 32.9, "PBE0-D3(BJ)": 28.8, "r²SCAN-D4": 27.6, "LC-ωPBE-D3(BJ)": 32.8, "ωB97M-V in C-PCM": 27.2}, {"member": "F⁻", "note": "Binding first. The cluster's form has NH₃(Ti) and O(Ti) in place of the named form's NH₂(Ti) and OH(Ti), since none was found that is clearly lower by ωB97M-V.", "ωB97M-V": 23.4, "PBE0-D3(BJ)": 25.5, "r²SCAN-D4": 19.8, "LC-ωPBE-D3(BJ)": 25.0, "CCSD(T)": 33.2, "ωB97M-V in C-PCM": 13.3}, {"member": "HF₂⁻", "note": "Binding first. The cluster's form has NH₃(Ti) and O(Ti) in place of the named form's NH₂(Ti) and OH(Ti), since none was found that is clearly lower by ωB97M-V.", "ωB97M-V": 26.0, "PBE0-D3(BJ)": 27.5, "r²SCAN-D4": 22.3, "LC-ωPBE-D3(BJ)": 26.8, "ωB97M-V in C-PCM": 21.7}, {"member": "HF with H₃O⁺", "note": "Binding first. Its zero leaves out the coming together of HF and H₃O⁺ from a dilute bath, whose free energy is +21 kJ/mol by ωB97M-V at 1 mol/L, from three waters round each. The cluster's form has NH₃(Ti) and O(Ti) in place of the named form's NH₂(Ti) and OH(Ti), since none was found that is clearly lower by ωB97M-V.", "ωB97M-V": 43.3, "PBE0-D3(BJ)": 39.9, "r²SCAN-D4": 39.9, "LC-ωPBE-D3(BJ)": 43.1, "ωB97M-V in C-PCM": 45.1}, {"member": "H₃PO₄", "note": "Binding first. The cluster's form has NH₃(Ti) and O(Ti) in place of the named form's NH₂(Ti) and OH(Ti), since none was found that is clearly lower by ωB97M-V.", "ωB97M-V": 43.8, "PBE0-D3(BJ)": 48.4, "r²SCAN-D4": 45.8, "LC-ωPBE-D3(BJ)": 47.2, "ωB97M-V in C-PCM": 50.1}, {"member": "HCl", "note": "Binding first. Its zero leaves out the coming together of Cl⁻ and H₃O⁺ from a dilute bath, whose free energy is +22 kJ/mol by ωB97M-V at 1 mol/L, from three waters round each. The cluster's form has NH₃(Ti) and O(Ti) in place of the named form's NH₂(Ti) and OH(Ti), since none was found that is clearly lower by ωB97M-V.", "ωB97M-V": 43.7, "PBE0-D3(BJ)": 40.4, "r²SCAN-D4": 39.1, "LC-ωPBE-D3(BJ)": 45.3, "ωB97M-V in C-PCM": 39.4}, {"member": "HO₂⁻, keeping its O–O bond", "note": "Binding first. The cluster's form has NH₃(Ti) and O(Ti) in place of the named form's NH₂(Ti) and OH(Ti), since none was found that is clearly lower by ωB97M-V.", "ωB97M-V": 23.8, "PBE0-D3(BJ)": 26.7, "r²SCAN-D4": 16.6, "LC-ωPBE-D3(BJ)": 24.1, "ωB97M-V in C-PCM": 26.2}, {"member": "H₂O₂, keeping its O–O bond", "note": "Binding first. The cluster's form has NH₃(Ti) and O(Ti) in place of the named form's NH₂(Ti) and OH(Ti), since none was found that is clearly lower by ωB97M-V.", "ωB97M-V": 41.1, "PBE0-D3(BJ)": 46.9, "r²SCAN-D4": 40.8, "LC-ωPBE-D3(BJ)": 45.2, "ωB97M-V in C-PCM": 35.8}], "agreement": {"margin": 4.0, "all methods": {"on_each_member's_sign": {"agree": 8, "disagree": 0}, "on_each_pair's_order": {"agree": 16, "disagree": 2, "too_close_to_tell": 10}}, "PBE0-D3(BJ) against ωB97M-V": {"on_each_member's_sign": {"agree": 8, "disagree": 0}, "on_each_pair's_order": {"agree": 16, "disagree": 0, "too_close_to_tell": 12}, "mean_difference": 0.762, "mean_absolute_difference_as_percent_of_the_mean_size": 10.0, "mean_absolute_difference_in_changes_between_members_as_percent_of_their_mean_size": 42.5}, "r²SCAN-D4 against ωB97M-V": {"on_each_member's_sign": {"agree": 8, "disagree": 0}, "on_each_pair's_order": {"agree": 19, "disagree": 0, "too_close_to_tell": 9}, "mean_difference": -3.26, "mean_absolute_difference_as_percent_of_the_mean_size": 10.8, "mean_absolute_difference_in_changes_between_members_as_percent_of_their_mean_size": 30.8}, "LC-ωPBE-D3(BJ) against ωB97M-V": {"on_each_member's_sign": {"agree": 8, "disagree": 0}, "on_each_pair's_order": {"agree": 19, "disagree": 0, "too_close_to_tell": 9}, "mean_difference": 1.44, "mean_absolute_difference_as_percent_of_the_mean_size": 4.4, "mean_absolute_difference_in_changes_between_members_as_percent_of_their_mean_size": 17.3}, "ωB97M-V in C-PCM against ωB97M-V": {"on_each_member's_sign": {"agree": 8, "disagree": 0}, "on_each_pair's_order": {"agree": 18, "disagree": 0, "too_close_to_tell": 10}, "mean_difference": -2.4, "mean_absolute_difference_as_percent_of_the_mean_size": 14.5, "mean_absolute_difference_in_changes_between_members_as_percent_of_their_mean_size": 58.4}}}, {"quantity": "the path's highest free energy above the separate reactants at 25 °C, in kJ/mol", "methods_and_checks": ["Each cluster is a free molecule, whose name gives the bond that breaks after a dash, or as atoms 1 and 2 of its SMILES, and one step's rate isn't a film's etch rate. The functionals' values are def2-TZVPD single points by PySCF 2.15.1, in SMD water unless another continuum is named, on B3LYP-D4's structures, which a learned potential proposed, and with B3LYP-D4's vibrations. Any CCSD(T) is Psi4 1.11's DLPNO, with MP2's correction to the basis limit and ωB97M-V's solvation. The separate reactants are the cluster alone, and the etchant with its waters, each at 1 mol/L but for water, which is pure. Every method's barrier is along the path whose top is the lowest found by ωB97M-V, though it may start from a minimum beside that path, and every method's highest free energy is on that same path, which needn't be the lowest by the other methods. These calculations missed their check against measurements. ωB97M-V's barriers are 13 kJ/mol (17%) off on average for molecules in water, and order 49 of 53 clearly different pairs rightly, but its differences are about as far off as the measured ones are large. Against films' etch rates it's 27 kJ/mol (30%) off for Si, Ge and their compounds, and 44 (54%) too low for metals' oxides. It orders only 24 of 35 clear pairs of films rightly, and wrongly makes nitride faster than silica in dilute HF, and Ge slower than Si in H₂O₂.", "A metal starts with at most four neighbours here, fewer than it has in many solids, and so may react far more easily than its film. Its levels include its uptake of water, which is taken to be fast, so they aren't like for like with a nonmetal's. It can take up only the case's own few waters, which it shares with any second metal, so it may still have too few.", {"for": ["HF with H₃O⁺", "HCl"], "about": "The etchant's parts start together, and the cost of bringing them together from a dilute bath is left out."}], "members": [{"member": "HF", "ωB97M-V": -1.4, "PBE0-D3(BJ)": 7.4, "r²SCAN-D4": -2.1, "LC-ωPBE-D3(BJ)": 0.7, "ωB97M-V in C-PCM": -1.1}, {"member": "F⁻", "ωB97M-V": 15.7, "PBE0-D3(BJ)": 25.5, "r²SCAN-D4": 11.2, "LC-ωPBE-D3(BJ)": 25.0, "CCSD(T)": 15.6, "ωB97M-V in C-PCM": 7.4}, {"member": "HF₂⁻", "ωB97M-V": 21.0, "PBE0-D3(BJ)": 20.5, "r²SCAN-D4": 9.3, "LC-ωPBE-D3(BJ)": 22.2, "ωB97M-V in C-PCM": 6.9}, {"member": "HF with H₃O⁺", "ωB97M-V": -39.6, "PBE0-D3(BJ)": -26.6, "r²SCAN-D4": -35.8, "LC-ωPBE-D3(BJ)": -35.6, "ωB97M-V in C-PCM": -53.5}, {"member": "H₃PO₄", "ωB97M-V": -13.5, "PBE0-D3(BJ)": -9.3, "r²SCAN-D4": -19.0, "LC-ωPBE-D3(BJ)": -8.2, "ωB97M-V in C-PCM": -21.1}, {"member": "HCl", "ωB97M-V": -13.4, "PBE0-D3(BJ)": -1.4, "r²SCAN-D4": -7.9, "LC-ωPBE-D3(BJ)": -6.0, "ωB97M-V in C-PCM": -28.0}, {"member": "HO₂⁻, keeping its O–O bond", "ωB97M-V": -5.9, "PBE0-D3(BJ)": 0.0, "r²SCAN-D4": -15.4, "LC-ωPBE-D3(BJ)": 0.6, "ωB97M-V in C-PCM": -12.2}, {"member": "H₂O₂, keeping its O–O bond", "ωB97M-V": 20.3, "PBE0-D3(BJ)": 19.0, "r²SCAN-D4": 1.5, "LC-ωPBE-D3(BJ)": 18.6, "ωB97M-V in C-PCM": 13.0}], "agreement": {"margin": 4.0, "all methods": {"on_each_member's_sign": {"agree": 4, "disagree": 0, "too_close_to_tell": 4}, "on_each_pair's_order": {"agree": 20, "disagree": 5, "too_close_to_tell": 3}}, "PBE0-D3(BJ) against ωB97M-V": {"on_each_member's_sign": {"agree": 5, "disagree": 0, "too_close_to_tell": 3}, "on_each_pair's_order": {"agree": 23, "disagree": 2, "too_close_to_tell": 3}, "mean_difference": 6.49, "mean_absolute_difference_as_percent_of_the_mean_size": 42.4, "mean_absolute_difference_in_changes_between_members_as_percent_of_their_mean_size": 26.6}, "r²SCAN-D4 against ωB97M-V": {"on_each_member's_sign": {"agree": 6, "disagree": 0, "too_close_to_tell": 2}, "on_each_pair's_order": {"agree": 21, "disagree": 2, "too_close_to_tell": 5}, "mean_difference": -5.17, "mean_absolute_difference_as_percent_of_the_mean_size": 45.9, "mean_absolute_difference_in_changes_between_members_as_percent_of_their_mean_size": 40.1}, "LC-ωPBE-D3(BJ) against ωB97M-V": {"on_each_member's_sign": {"agree": 6, "disagree": 0, "too_close_to_tell": 2}, "on_each_pair's_order": {"agree": 23, "disagree": 1, "too_close_to_tell": 4}, "mean_difference": 4.26, "mean_absolute_difference_as_percent_of_the_mean_size": 28.7, "mean_absolute_difference_in_changes_between_members_as_percent_of_their_mean_size": 17.9}, "ωB97M-V in C-PCM against ωB97M-V": {"on_each_member's_sign": {"agree": 7, "disagree": 0, "too_close_to_tell": 1}, "on_each_pair's_order": {"agree": 25, "disagree": 0, "too_close_to_tell": 3}, "mean_difference": -8.97, "mean_absolute_difference_as_percent_of_the_mean_size": 55.4, "mean_absolute_difference_in_changes_between_members_as_percent_of_their_mean_size": 23.9}}}, {"quantity": "the free energy of the whole reaction with the neutral reagent, between separate molecules with no explicit water at 25 °C, in kJ/mol", "methods_and_checks": ["Each cluster is a free molecule, whose name gives the bond that breaks after a dash, or as atoms 1 and 2 of its SMILES, and one step's rate isn't a film's etch rate. The functionals' values are def2-TZVPD single points by PySCF 2.15.1, in SMD water unless another continuum is named, on B3LYP-D4's structures, which a learned potential proposed, and with B3LYP-D4's vibrations. Any CCSD(T) is Psi4 1.11's DLPNO, with MP2's correction to the basis limit and ωB97M-V's solvation. The separate reactants are the cluster alone, and the etchant with its waters, each at 1 mol/L but for water, which is pure.", "Against eight measured equilibria, ωB97M-V's net reactions are 28 kJ/mol (109%) too favourable for the four in which HF replaces a borate's OH, and 6 (47%) off on average for the rest.", {"for": ["HF"], "about": "Against the NBS tables (Wagman et al., J. Phys. Chem. Ref. Data 11, Suppl. 2, 1982), ωB97M-V in SMD hydrates a lone HF 14 kJ/mol (43%) too weakly, and a water 4 kJ/mol (16%) too strongly, which by itself makes the side with HF too high."}], "members": [{"member": "HF", "note": "The form of [NH2][Ti]([OH])([OH])[OH] that is used has NH₃(Ti) and O(Ti) in place of the named form's NH₂(Ti) and OH(Ti), since none was found that is clearly lower by ωB97M-V.", "ωB97M-V": -63.4, "PBE0-D3(BJ)": -61.6, "r²SCAN-D4": -68.9, "LC-ωPBE-D3(BJ)": -60.3, "CCSD(T)": -25.2, "ωB97M-V in C-PCM": -71.4}, {"member": "H₃PO₄", "note": "The form of [NH2][Ti]([OH])([OH])[OH] that is used has NH₃(Ti) and O(Ti) in place of the named form's NH₂(Ti) and OH(Ti), since none was found that is clearly lower by ωB97M-V.", "ωB97M-V": -26.4, "PBE0-D3(BJ)": -28.3, "r²SCAN-D4": -29.9, "LC-ωPBE-D3(BJ)": -23.8, "CCSD(T)": 3.9, "ωB97M-V in C-PCM": -31.5}, {"member": "HCl", "note": "The form of [NH2][Ti]([OH])([OH])[OH] that is used has NH₃(Ti) and O(Ti) in place of the named form's NH₂(Ti) and OH(Ti), since none was found that is clearly lower by ωB97M-V.", "ωB97M-V": -49.4, "PBE0-D3(BJ)": -52.9, "r²SCAN-D4": -55.4, "LC-ωPBE-D3(BJ)": -41.7, "CCSD(T)": -21.1, "ωB97M-V in C-PCM": -55.8}, {"member": "H₂O₂, keeping its O–O bond", "note": "The form of [NH2][Ti]([OH])([OH])[OH] that is used has NH₃(Ti) and O(Ti) in place of the named form's NH₂(Ti) and OH(Ti), since none was found that is clearly lower by ωB97M-V.", "ωB97M-V": -15.9, "PBE0-D3(BJ)": -13.8, "r²SCAN-D4": -28.0, "LC-ωPBE-D3(BJ)": -6.2, "CCSD(T)": 12.2, "ωB97M-V in C-PCM": -28.2}], "agreement": {"margin": 4.0, "all methods": {"on_each_member's_sign": {"agree": 2, "disagree": 1, "too_close_to_tell": 1}, "on_each_pair's_order": {"agree": 5, "disagree": 0, "too_close_to_tell": 1}}, "PBE0-D3(BJ) against ωB97M-V": {"on_each_member's_sign": {"agree": 4, "disagree": 0}, "on_each_pair's_order": {"agree": 6, "disagree": 0}, "mean_difference": -0.375, "mean_absolute_difference_as_percent_of_the_mean_size": 6.0, "mean_absolute_difference_in_changes_between_members_as_percent_of_their_mean_size": 12.4}, "r²SCAN-D4 against ωB97M-V": {"on_each_member's_sign": {"agree": 4, "disagree": 0}, "on_each_pair's_order": {"agree": 5, "disagree": 0, "too_close_to_tell": 1}, "mean_difference": -6.78, "mean_absolute_difference_as_percent_of_the_mean_size": 17.5, "mean_absolute_difference_in_changes_between_members_as_percent_of_their_mean_size": 15.9}, "LC-ωPBE-D3(BJ) against ωB97M-V": {"on_each_member's_sign": {"agree": 4, "disagree": 0}, "on_each_pair's_order": {"agree": 6, "disagree": 0}, "mean_difference": 5.77, "mean_absolute_difference_as_percent_of_the_mean_size": 14.9, "mean_absolute_difference_in_changes_between_members_as_percent_of_their_mean_size": 15.6}, "CCSD(T) against ωB97M-V": {"on_each_member's_sign": {"agree": 2, "disagree": 1, "too_close_to_tell": 1}, "on_each_pair's_order": {"agree": 6, "disagree": 0}, "mean_difference": 31.2, "mean_absolute_difference_as_percent_of_the_mean_size": 80.5, "mean_absolute_difference_in_changes_between_members_as_percent_of_their_mean_size": 19.5}, "ωB97M-V in C-PCM against ωB97M-V": {"on_each_member's_sign": {"agree": 4, "disagree": 0}, "on_each_pair's_order": {"agree": 5, "disagree": 0, "too_close_to_tell": 1}, "mean_difference": -7.95, "mean_absolute_difference_as_percent_of_the_mean_size": 20.5, "mean_absolute_difference_in_changes_between_members_as_percent_of_their_mean_size": 14.0}}}]}